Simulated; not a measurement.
{"property": "hyperfine couplings of a paramagnetic defect, as ESR and ENDOR would see them", "host": "polar orthorhombic HfO₂", "formula": "HfO2", "defect": "Al on a site of Hf", "symbol": "Al_Hf", "charge": 0, "spin_S": "1/2", "method": "Every coupling is calculated by DFT, and not measured, in the plane-wave PAW program VASP 6.6.1 (a patched build), with the tensors as in Szász, Hornos, Marsman and Gali (Phys. Rev. B 88, 075202). Each is under its method's name: the screened hybrid HSE06; DD-PBE0, an unscreened hybrid with a share of 1/ε∞ = 0.212 of exact exchange (with ε∞ from r²SCAN in our DFT code); the meta-GGA r²SCAN; or the GGA PBEsol. With less exact exchange a trapped carrier tends to spread further. The cell has 144 sites, on r²SCAN's lattice from our DFT code, with the Γ point alone, a cutoff of 400 eV and the PAW files Al_GW, Hf_sv and O. The starting structure and the spin came from an earlier search over sites, shapes and spins, in r²SCAN and HSE06 in our DFT code. HSE06 relaxed it at that spin, aiming at forces under 0.05 eV/Å. Each method was then made self-consistent at that one structure and spin, from HSE06's orbitals. The contact term includes VASP's perturbative term for the core's polarisation at O, which VASP finds with a GGA's potential in every method. It leaves out the frozen core's polarisation at Al and Hf. No quadrupole coupling is given for Hf, as the field gradient there depends too much on the PAW file or on spin–orbit coupling. The calculation is scalar-relativistic, with no spin–orbit coupling, and so has no g shift and no orbital term. It has no vibrations either. Nuclear spins, moments and abundances are from EasySpin's table, after Stone (IAEA INDC(NDS)-0658 and 0650).", "lab_check": "For nuclei other than transition-metal guests' own, the method passed its check against 73 measured couplings of 45 centres: HSE06's median error in a coupling's size was 7%, with 65 within 30%. DD-PBE0's was 7%, r²SCAN's 10% and PBEsol's 19%. HSE06's median error in 16 measured quadrupole couplings' sizes was 8%, and 58 of 71 centres had the point group of their source's model. Signs weren't checked, and many of the measured values were read from abstracts or from others' tables. Another 8 measured centres have no finished calculation.", "known_error": "In tests in HSE06 on a few centres, the largest coupling of the atom with the most spin changed by up to 7% in a cell twice as large (5 centres, in SiC, AlN, Si₃N₄ and HfO₂), by up to 3% with a higher cutoff and finer grids (9 centres), and by under 1% when relaxed further (10). In the first two of those tests, weaker couplings changed by up to 11% and 6%. All of those were at the Γ point. For five more centres in smaller cells of InGaZnO₄, In₂O₃ and ZnO, three of them at a mean-value point, the higher cutoff and finer grids changed none by over 4%. In narrower gaps the spin reaches further, and the errors are larger: for Se⁺ in Si, in PBEsol, 512 sites on a mesh changed the nearest Si's coupling by about 20%, and a weaker one by over a factor of two. Each PAW file was tested on a few small radicals or free ions, against all-electron X2C in PySCF in the same functional, with the coupling's operator by our own code. Each isotope below has VASP's error in a for the worst test with s-like spin, and for the worst with pure p or d spin, whose a comes from polarisation alone, where there was such a test. Those errors are percentages of the all-electron HSE06 value, and a positive one lies on the side away from zero. With p or d spin, much of r²SCAN's and PBEsol's difference from HSE06 in a is this error in the core's treatment, so b and the atoms' spins compare the functionals more fairly. The field gradients weren't tested in that way. Quadrupole couplings of B, Zn, Ga, Ge and In may be somewhat off. Searching 61 defects again, with three times the random moves, found a lower state at 7 of their 183 stable charges (4%).", "definitions": "Couplings are for H = S·A·I, with the state's whole spin S, and include the sign of the isotope's magnetic moment. The isotropic part a is the contact term. The axial part b is half of the dipolar principal value of largest size, so an axial tensor has a + 2b along its axis and a − b across it. At g = 2, 28.0 MHz splits a line by 1 mT. Vzz is the electric field gradient's principal value of largest size, and η is |Vxx − Vyy|/|Vzz|. In the methods other than HSE06, b and Vzz are from the principal values whose axes lie nearest to HSE06's. An atom's spin is the net spin, in electrons, of all the space that is nearer to it than to any other atom, so a vacancy's is shared among its neighbours. The parts by angular momentum are those within its PAW sphere, which misses much of a diffuse orbital and can take in some of a neighbour's. Places are in Å from the defect's middle. They and the axes are in the Cartesian frame of the primitive cell below. A small v is a vacancy.", "notes": ["The search met a lower state, at this charge or another, in which the host had rearranged further or another defect had formed. That state wasn't taken as a start.", "The quadrupole coupling of Al may be somewhat too small, through its PAW file.", "In the search for starts this host's cell held electrons even around isovalent Zr, so a weakly held electron may be partly the host's own."], "structure_in_HSE06": {"in_words": "One Al lies 0.34 Å from a 7-fold site of Hf, with 6 O at 1.91 to 2.01 Å.", "atoms_as_element_x_y_z_spin": ["Al 0.00 0.00 0.00 -0.01", "O 0.31 -1.04 1.57 0.01", "O 1.04 1.27 1.04 0.00", "O -1.50 0.90 0.89 0.00", "O -1.00 -1.42 -0.92 0.82", "O 1.42 -1.05 -0.88 0.10", "O 0.71 1.24 -1.42 0.00", "O -1.98 1.10 -1.65 0.01"]}, "spin_on_all_atoms_by_element": {"HSE06": {"Al": -0.01, "Hf": -0.02, "O": 1.03}, "DD-PBE0": {"Al": -0.01, "Hf": -0.02, "O": 1.03}, "r²SCAN": {"Al": -0.01, "Hf": -0.02, "O": 1.03}, "PBEsol": {"Al": -0.01, "Hf": -0.02, "O": 1.02}}, "isotopes": {"²⁷Al": {"I": "5/2", "γ/2π_MHz/T": 11.103, "Q_barn": 0.1466, "natural_abundance_percent": 100.0, "tests_on_radicals": {"with s-like spin": {"all_electron_a_in_HSE06_MHz": 640, "VASP's_error_percent": {"HSE06": -1, "r²SCAN": -5, "PBEsol": 0}}, "with pure p spin": {"all_electron_a_in_HSE06_MHz": -118, "VASP's_error_percent": {"HSE06": 4, "r²SCAN": 11, "PBEsol": -4}}, "VASP's_error_in_b_in_HSE06_percent": 0}}, "¹⁷O": {"I": "5/2", "γ/2π_MHz/T": -5.774, "Q_barn": -0.0256, "natural_abundance_percent": 0.038, "tests_on_radicals": {"with s-like spin": {"all_electron_a_in_HSE06_MHz": -275, "VASP's_error_percent": {"HSE06": 3, "r²SCAN": 15, "PBEsol": 6}}, "with pure p spin": {"all_electron_a_in_HSE06_MHz": -58.8, "VASP's_error_percent": {"HSE06": 5, "r²SCAN": 69, "PBEsol": 19}}, "VASP's_error_in_b_in_HSE06_percent": 2}}, "¹⁷⁷Hf": {"I": "7/2", "γ/2π_MHz/T": 1.728, "Q_barn": 3.37, "natural_abundance_percent": 18.6, "tests_on_radicals": {"with pure d spin": "none", "with s-like spin": {"all_electron_a_in_HSE06_MHz": 511, "VASP's_error_percent": {"HSE06": 10, "r²SCAN": 10, "PBEsol": 12}}, "VASP's_error_in_b_in_HSE06_percent": -7}}}, "about_the_shells": "No symmetry was imposed on the runs. The approximate point group has those of the crystal's operations that keep the nearby atoms within 0.07 Å (0.2 Å in a flexible network, if its bonds match), and the main spins and their couplings within 15%, in HSE06 or on a mesh if one was run. Spins and tensors are averaged over it, since the supercell and its k-point often have less symmetry than the defect. Where they split like nuclei by more than that, the group found is too low. A shell is the nuclei of one element that lie about as far from the defect's middle and whose principal values match within about 5% of the largest, by symmetry or by chance. Its values are their mean, and its place, neighbours and axis are those of one of them. Only the defect's own atoms, those with the most spin and the most strongly coupled are given, and none that lies nearly as close to the defect's image in the next cell. The values are for one frozen structure, whose spin can be gathered on fewer atoms than ESR finds. A real centre that hops or tunnels between like distortions shows their average, and one on another of the host's sites may differ.", "approximate_point_group": "C1", "shells": [{"nucleus": "²⁷Al", "count": 1, "role": "the defect's own", "place_Å": "0.00 0.00 0.00", "from_the_nearest_atom_with_the_most_spin_Å": 1.97, "neighbours": "6 O at 1.91 to 2.01 Å", "spin_on_each_atom": {"HSE06": -0.009, "DD-PBE0": -0.008, "r²SCAN": -0.009, "PBEsol": -0.007}, "spin_in_its_sphere_in_HSE06": {"s": -0.003, "p": -0.004, "d": -0.001}, "isotropic_a_MHz": {"HSE06": -24.7, "DD-PBE0": -24.3, "r²SCAN": -23.9, "PBEsol": -21.9}, "axial_b_MHz": {"HSE06": 0.93, "DD-PBE0": 0.91, "r²SCAN": 0.73, "PBEsol": 0.66}, "principal_values_in_HSE06_MHz": [-25.8, -25.5, -22.8], "axis_of_b_in_HSE06": "0.50 0.79 0.35", "quadrupole_coupling_eQVzz/h_MHz": {"HSE06": 3.19, "DD-PBE0": 3.18, "r²SCAN": 3.02, "PBEsol": 3.19}, "η_in_HSE06": 0.65}, {"nucleus": "¹⁷O", "count": 1, "role": "the one with the most spin in HSE06", "place_Å": "-1.00 -1.42 -0.92", "neighbours": "1 Al at 1.97 Å and 2 Hf at 2.36 to 2.44 Å", "spin_on_each_atom": {"HSE06": 0.822, "DD-PBE0": 0.801, "r²SCAN": 0.742, "PBEsol": 0.612}, "spin_in_its_sphere_in_HSE06": {"s": 0.012, "p": 0.667}, "isotropic_a_MHz": {"HSE06": -50.5, "DD-PBE0": -47.1, "r²SCAN": -94.0, "PBEsol": -27.2}, "core's_part_of_a_in_HSE06_MHz": 106, "axial_b_MHz": {"HSE06": -124, "DD-PBE0": -121, "r²SCAN": -113, "PBEsol": -91.4}, "principal_values_in_HSE06_MHz": [-298, 73.1, 72.9], "axis_of_b_in_HSE06": "0.86 -0.46 0.25", "quadrupole_coupling_eQVzz/h_MHz": {"HSE06": -13.3, "DD-PBE0": -12.9, "r²SCAN": -11.7, "PBEsol": -8.86}, "η_in_HSE06": 0.29}, {"nucleus": "¹⁷O", "count": 1, "place_Å": "1.42 -1.05 -0.88", "from_the_nearest_atom_with_the_most_spin_Å": 2.45, "neighbours": "1 Al at 1.98 Å and 2 Hf at 2.04 to 2.15 Å", "spin_on_each_atom": {"HSE06": 0.103, "DD-PBE0": 0.114, "r²SCAN": 0.138, "PBEsol": 0.173}, "spin_in_its_sphere_in_HSE06": {"s": 0.003, "p": 0.092}, "isotropic_a_MHz": {"HSE06": -20.3, "DD-PBE0": -19.2, "r²SCAN": -27.1, "PBEsol": -15.4}, "core's_part_of_a_in_HSE06_MHz": 15.0, "axial_b_MHz": {"HSE06": -17.9, "DD-PBE0": -19.4, "r²SCAN": -23.0, "PBEsol": -27.1}, "principal_values_in_HSE06_MHz": [-56.1, -2.64, -2.24], "axis_of_b_in_HSE06": "0.93 0.36 0.10", "quadrupole_coupling_eQVzz/h_MHz": {"HSE06": -1.46, "DD-PBE0": -1.47, "r²SCAN": -1.55, "PBEsol": -1.88}, "η_in_HSE06": 0.5}, {"nucleus": "¹⁷O", "count": 1, "place_Å": "-3.65 -1.05 -0.96", "from_the_nearest_atom_with_the_most_spin_Å": 2.67, "neighbours": "3 Hf at 2.01 to 2.22 Å", "spin_on_each_atom": {"HSE06": 0.052, "DD-PBE0": 0.056, "r²SCAN": 0.068, "PBEsol": 0.087}, "spin_in_its_sphere_in_HSE06": {"s": 0.002, "p": 0.047}, "isotropic_a_MHz": {"HSE06": -10.6, "DD-PBE0": -9.98, "r²SCAN": -13.7, "PBEsol": -7.4}, "core's_part_of_a_in_HSE06_MHz": 7.77, "axial_b_MHz": {"HSE06": -9.38, "DD-PBE0": -9.92, "r²SCAN": -11.7, "PBEsol": -13.8}, "principal_values_in_HSE06_MHz": [-29.3, -1.28, -1.08], "axis_of_b_in_HSE06": "1.00 0.09 0.03", "quadrupole_coupling_eQVzz/h_MHz": {"HSE06": 1.88, "DD-PBE0": 1.85, "r²SCAN": 1.76, "PBEsol": 1.69}, "η_in_HSE06": 0.48}, {"nucleus": "¹⁷⁷Hf", "count": 1, "place_Å": "-2.91 -2.74 -0.17", "from_the_nearest_atom_with_the_most_spin_Å": 2.44, "neighbours": "7 O at 2.01 to 2.44 Å", "spin_on_each_atom": {"HSE06": -0.007, "DD-PBE0": -0.007, "r²SCAN": -0.008, "PBEsol": -0.006}, "spin_in_its_sphere_in_HSE06": {"d": -0.007}, "isotropic_a_MHz": {"HSE06": -10.1, "DD-PBE0": -9.97, "r²SCAN": -10.5, "PBEsol": -9.53}, "axial_b_MHz": {"HSE06": -0.28, "DD-PBE0": -0.27, "r²SCAN": -0.28, "PBEsol": -0.25}, "principal_values_in_HSE06_MHz": [-10.7, -10.1, -9.56]}, {"nucleus": "¹⁷⁷Hf", "count": 1, "place_Å": "-0.56 -2.73 -2.83", "from_the_nearest_atom_with_the_most_spin_Å": 2.36, "neighbours": "7 O at 2.01 to 2.36 Å", "spin_on_each_atom": {"HSE06": -0.007, "DD-PBE0": -0.006, "r²SCAN": -0.007, "PBEsol": -0.005}, "spin_in_its_sphere_in_HSE06": {"d": -0.006}, "isotropic_a_MHz": {"HSE06": -9.68, "DD-PBE0": -9.31, "r²SCAN": -9.51, "PBEsol": -7.93}, "axial_b_MHz": {"HSE06": 0.11, "DD-PBE0": 0.1, "r²SCAN": 0.09, "PBEsol": -0.05}, "principal_values_in_HSE06_MHz": [-9.89, -9.69, -9.45]}, {"nucleus": "¹⁷O", "count": 1, "place_Å": "-1.98 1.10 -1.65", "from_the_nearest_atom_with_the_most_spin_Å": 2.8, "neighbours": "3 Hf at 2.02 to 2.10 Å", "spin_on_each_atom": {"HSE06": 0.015, "DD-PBE0": 0.016, "r²SCAN": 0.018, "PBEsol": 0.021}, "spin_in_its_sphere_in_HSE06": {"s": 0.001, "p": 0.014}, "isotropic_a_MHz": {"HSE06": -3.37, "DD-PBE0": -3.1, "r²SCAN": -3.59, "PBEsol": -1.5}, "core's_part_of_a_in_HSE06_MHz": 2.27, "axial_b_MHz": {"HSE06": -3.04, "DD-PBE0": -3.12, "r²SCAN": -3.39, "PBEsol": -3.55}, "principal_values_in_HSE06_MHz": [-9.46, -0.38, -0.28], "axis_of_b_in_HSE06": "-0.47 0.86 -0.21", "quadrupole_coupling_eQVzz/h_MHz": {"HSE06": -1.04, "DD-PBE0": -1.05, "r²SCAN": -1.08, "PBEsol": -0.98}, "η_in_HSE06": 0.8}, {"nucleus": "¹⁷⁷Hf", "count": 1, "place_Å": "2.38 -2.73 -0.23", "from_the_nearest_atom_with_the_most_spin_Å": 3.69, "neighbours": "7 O at 2.04 to 2.27 Å", "spin_on_each_atom": {"HSE06": -0.001, "DD-PBE0": -0.001, "r²SCAN": -0.001, "PBEsol": -0.001}, "spin_in_its_sphere_in_HSE06": {"d": -0.001}, "isotropic_a_MHz": {"HSE06": -3.93, "DD-PBE0": -4.13, "r²SCAN": -5.59, "PBEsol": -6.24}, "axial_b_MHz": {"HSE06": 0.11, "DD-PBE0": 0.12, "r²SCAN": 0.11, "PBEsol": 0.1}, "principal_values_in_HSE06_MHz": [-4.07, -4.0, -3.71], "axis_of_b_in_HSE06": "0.70 0.72 0.05"}], "agreement_between_methods": {"about": "Each is against HSE06. The overlap is 1 − Σ|s − s′|/Σ(|s| + |s′|) over all atoms, and is 1 where their spins are the same. The counts and the mean are over the shells above that have a principal value of 5 MHz or more in HSE06, and the mean is of the changes' sizes, in the principal value whose axis lies nearest to that of HSE06's largest. DD-PBE0 has nearly HSE06's share of exact exchange in this host, so their agreement is little test.", "DD-PBE0": {"overlap_of_the_atoms'_spins": 0.98, "shells_with_the_same_sign_of_a": "7 of 7", "same_strongest_shell": true, "mean_change_in_the_largest_principal_value_percent": 2}, "r²SCAN": {"overlap_of_the_atoms'_spins": 0.92, "shells_with_the_same_sign_of_a": "7 of 7", "same_strongest_shell": true, "mean_change_in_the_largest_principal_value_percent": 12}, "PBEsol": {"overlap_of_the_atoms'_spins": 0.8, "shells_with_the_same_sign_of_a": "7 of 7", "same_strongest_shell": true, "mean_change_in_the_largest_principal_value_percent": 16}}, "host_crystal": {"space_group": "Pca2_1", "primitive_cell_Å": ["0.0000 5.0301 0.0000", "0.0000 0.0000 5.0588", "5.2461 0.0000 0.0000"], "supercell_matrix": [[-2, 1, -1], [1, -2, -1], [-1, -2, 1]], "nearest_image_Å": 12.4}, "run_times": ["a rough start in PBEsol or PBEsol+U, an HSE06 relaxation, and the couplings in HSE06 and then in the three other methods, in VASP (144 atoms): 5,537 s on 16 vCPUs (AMD EPYC)."]}